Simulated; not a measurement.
{"formula": "La2CuO4", "space_group": "I4/mmm", "property": "band gap", "method": {"name": "HSE06, without phonons or spin–orbit coupling", "program": "dft", "known_error": "In our tests on nine magnetic oxides of copper, HSE06's gap was always wider than the measured one, by 1.4 eV on average."}, "notes": ["Whether the gap is direct is judged in the zone of the magnetic cell, which is twice as large as the crystal's primitive cell and folds its bands.", "The remaining notes are on the crystal's structure and ground state.", "r²SCAN can choose the wrong magnetic order, or give one to a crystal that really has none."], "structure": {"cell": {"a": 3.991, "c": 12.625}, "sites": [["La", "4e", 0, 0, 0.3515], ["Cu", "2a", 0, 0, 0], ["O", "4c", 0, 0.5, 0], ["O", "4d", 0, 0.5, 0.25]], "relaxed_in": "r²SCAN", "starting_structure": "a calculated one from the Materials Project"}, "values": {"band_gap_eV": 2.23, "gap_type": "indirect", "least_direct_gap_eV": 2.63, "sizes_of_the_largest_moments_within_atomic_spheres_μB": {"Cu": 0.65}}, "measured": ["Measured on La2CuO4 (Cmce): ordered moment 0.5 μB (for Cu, neutron diffraction).", "Measured on La2CuO4 (Cmce): ordered moment 0.6 μB (for Cu, at a low temperature, by neutron diffraction, on a single crystal).", "Measured on La2CuO4 (Cmce): ordered moment 0.5 μB (for Cu, approximate)."], "ground_state": {"method": "r²SCAN", "program": "dft", "energy_above_hull_meV_per_atom": 0, "band_gap_eV": 0.22, "magnetic_order": "antiferromagnetic"}, "run_times": {"this_property": ["HSE06 single point with band energies, 3 runs (14 atoms, 36 k-points, spin-polarised): from 3.0 min (bands at 5 k-points) to 22 min (bands at 15 k-points) on 16 vCPUs, summing to 29 min."]}}